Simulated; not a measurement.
{"formula": "TiP2S6", "space_group": "R3", "property": "band gap", "method": {"name": "HSE06, without phonons or spin–orbit coupling, but for the values that name the coupling", "program": "dft", "known_error": "In our tests on 150 semiconductors to which it gave 1 to 4 eV, HSE06 missed the measured gap by 0.3 eV on average, and was up to about 1 eV too narrow in ionic ones."}, "notes": ["HSE06's band edges were sought on its k-mesh, at points where the ground state's bands lie at or near their edges, and where its own levels pointed to a narrower gap. So a place that symmetry doesn't fix is usually taken from those bands, and is only rough.", "Coordinates of k are in the reciprocal axes of the conventional cell."], "values": {"band_gap_eV": 2.14, "gap_type": "indirect", "valence_top_at": "near k = (0.61, −0.32, 0.93)", "conduction_bottom_at": "near k = (0.49, −0.23, 0.11)", "least_direct_gap_eV": 2.21, "least_direct_gap_at": "near k = (0.57, −0.3, 0.39)", "band_gap_with_spin_orbit_eV": 2.13}, "structure": {"cell": {"a": 6.004, "c": 19.084}, "sites": [["Ti", "3a", 0, 0, 0], ["P", "3a", 0, 0, 0.2764], ["P", "3a", 0, 0, 0.3897], ["S", "9b", 0.0105, 0.3701, 0.7501], ["S", "9b", 0.0117, 0.6396, 0.5829]], "relaxed_in": "r²SCAN+rVV10", "starting_structure": "a calculated one from the Alexandria database"}, "ground_state": {"method": "r²SCAN+rVV10", "program": "dft", "energy_above_hull_meV_per_atom": 0, "band_gap_eV": 1.45, "magnetic_order": "none"}, "notes_on_the_results": {"notes": ["At their nearest, the two edges' k-points lie 0.24 Å⁻¹ apart.", "The gap with spin–orbit coupling is HSE06's, less the 0.01 eV that the coupling takes from the gap in r²SCAN on this structure."]}, "run_times": {"this_property": ["HSE06 single point with band energies (9 atoms, 81 k-points, bands at 7 k-points): 29 s on 16 vCPUs (AMD EPYC).", "r²SCAN single point, 2 runs (9 atoms): 8 s (4×4×4 k-mesh) and 11 s (200 k-points) on 4 vCPUs (AMD EPYC).", "r²SCAN single point with band energies, 5 runs (9 atoms, 4×4×4 k-mesh): from 10 s (bands at 31 k-points) to 13 s (bands at 45 k-points) on 4 vCPUs (AMD EPYC), summing to 56 s.", "r²SCAN+SOC single point with band energies (9 atoms, 4×4×4 k-mesh, with a search for the band edges over many further k-points): 14 s on 16 vCPUs (AMD EPYC).", "Together these used 16 vCPU-minutes.", "Of these, the runs added for a study of the band edges with spin–orbit coupling (methods run: r²SCAN, r²SCAN+SOC) used 8.7 vCPU-minutes.", "A calculation may also rest on runs that weren't added for it."]}}